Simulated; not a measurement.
{"formula": "Mg2Rh2Ge", "space_group": "Immm", "property": "optical response and colour of a metal", "method": {"name": "r²SCAN", "program": "dft", "known_error": "In our tests on 21 metals, its reflectance near 633 nm missed the measured one by 4 percentage points in the median, but by 19 to 28 in copper, TiN and AuAl₂, and in an earlier test by 38 in VN."}, "notes": ["The spectrum is that of independent particles, without local fields or spin–orbit coupling. The free electrons' damping isn't calculated, but taken as 0.1 eV. The transitions between bands are smeared by 0.1 eV, and their lifetimes, which would smooth peaks and dips, are left out.", "A reflectance is a flat surface's at normal incidence, and the colour is that of its mirror reflection in daylight. They and ε are means over polarisations. The film is free-standing and has that mean ε, and the sunlight is AM1.5G. The sphere is far smaller than the wavelength, and a value for a range is a mean over photon energy.", "The lowest plasmon is taken as the first energy at which ε₁ rises through zero with an ε₂ under 2, or under 5 if that zero is sharp. The strongest peak of energy loss can lie far higher. Over 8 eV ε₁ often grazes zero, so the plasmon can be many eV wide, and another zero could have counted. Its energy hasn't been tested against measurement."], "caution": "The crystal's structure or ground state is in some doubt; see the notes after the results.", "values": {"unscreened_plasma_energy_of_free_electrons_eV": 5.84, "least_unscreened_plasma_energy_over_polarisations_eV": 4.54, "polarisation_of_plasmon_and_onset": "along a", "lowest_plasmon_eV": 17.07, "interband_onset_eV": null, "reflectance_percent": {"450 nm": 46, "550 nm": 46, "633 nm": 51, "650 nm": 52}, "permittivity_at_633_nm": {"ε1": -2.0, "ε2": 10}, "interband_ε2": {"0.5 eV": 32, "0.75 eV": 10, "1 eV": 11, "1.25 eV": 11, "1.5 eV": 10, "2 eV": 9.8, "3 eV": 8.2, "5 eV": 8.2}, "plasmonic_quality_−ε1/ε2_at_633_nm": 0.19, "colour_CIELAB": {"L*": 74, "a*": 3, "b*": 1, "C*": 3}, "sunlight_absorbed_by_an_opaque_piece_percent": 42, "daylight_through_a_10_nm_film_percent": 40, "width_of_hyperbolic_range_eV": 0.0, "absorption_of_a_small_sphere_in_water_um2_per_um3": {"400 to 700 nm": 22, "700 to 1350 nm": 7.9}, "mean_interband_ε2_from_800_to_2500_nm": 12}, "structure": {"cell": {"a": 3.777, "b": 5.615, "c": 7.933}, "sites": [["Mg", "4i", 0, 0, 0.3027], ["Rh", "4g", 0, 0.2584, 0], ["Ge", "2b", 0, 0.5, 0.5]], "relaxed_in": "r²SCAN", "starting_structure": "a calculated one from the Alexandria database"}, "ground_state": {"method": "r²SCAN", "program": "dft", "energy_above_hull_meV_per_atom": 68, "magnetic_order": "none"}, "notes_on_the_results": {"notes": ["The free electrons' plasma energy is 5.84 eV (7.7 along a, 4.5 along b and 4.8 along c). The plasmon is given for light polarised along a, where the crystal conducts best. That polarisation's ε₁ first rises through zero at 3.81 eV, but with an ε₂ of 5.8 that is too damped to count as a plasmon. The lowest zero that is sharp, or has little loss, is the plasmon at 17.07 eV.", "Up to 8 eV, the mean ε₂ of the transitions between bands has a local peak of 9.5 at 4.7 eV. For light polarised along a, the ε₂ of the transitions between bands is already over 1 at 0.3 eV, the lowest energy that is looked at, so no onset is given. A clear window, in which it stays under 1 just above the plasmon, is looked for only where the plasmon lies under 5 eV.", "At 633 nm, by axis, ε is −11 + 8.5i along a, 1.7 + 9.4i along b and 2.9 + 13i along c. Depending on the polarisation, it reflects 71% along a, 38% along b and 44% along c, a contrast of 34 points by the unrounded values.", "The absorption of a small sphere of it in water has no strong, clear peak between 0.5 and 5 eV, but rises to 62 μm² per μm³ by 5 eV. The sphere's plasmon needs ε₁ near −3.5 and a small ε₂.", "From 1.15 eV to 3.81 eV, ε₁ is negative for one polarisation and positive for another, and that is the widest of several such stretches. But to count as hyperbolic it has to be larger in size than ε₂ in both, and no such range is 0.05 eV wide. Within that stretch it comes nearest at 2.49 eV, where ε is −4.5 + 9.6i along a, 4.5 + 9.5i along b and 0.68 + 13i along c.", "The remaining notes are on the crystal's structure and ground state.", "Another structure of this formula, one from OQMD in space group P4/mbm, lies 44 meV per atom below the crystal."]}, "run_times": {"this_property": ["r²SCAN single point with independent-particle optics (5 atoms, 768 k-points, 384-point k-mesh for the optics, 71 bands, k·p interpolation between the k-points): 34 s on 4 vCPUs (AMD EPYC)."]}}